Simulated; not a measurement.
{"formula": "Ca2Ir3As4", "space_group": "Fmmm", "property": "plasma frequency and Fermi velocity", "method": {"name": "r²SCAN", "program": "The DFT code and BoltzTraP2 26.3.1", "known_error": "In our tests on 28 metals, its plasma frequencies missed the measured ones by 13% in the median and were mostly too high, most of all in the magnets Fe and FeSn, at 1.7 and 2.6 times the measured."}, "notes": ["BoltzTraP2 interpolated the bands from 218 irreducible k-points. The sums over the Fermi surface are at 300 K, without spin–orbit coupling. The plasma frequency is Drude's, unscreened. All electrons are taken to have one mean free path λ, which isn't calculated. Correlations that make electrons heavier are left out."], "structure": {"cell": {"a": 5.635, "b": 9.978, "c": 12.573}, "sites": [["Ca", "8i", 0, 0, 0.3662], ["Ir", "4a", 0, 0, 0], ["Ir", "8e", 0.25, 0.25, 0], ["As", "16m", 0, 0.16, 0.1478]], "relaxed_in": "r²SCAN", "starting_structure": "a calculated one from the Alexandria database"}, "values": {"plasma_frequency_eV": 2.55, "rms_fermi_velocity_1e5_m_per_s": 2.94, "resistivity_times_mean_free_path_1e-16_ohm_m2": 24.1, "lowest_plasma_frequency_eV": 2.12, "highest_plasma_frequency_eV": 3.22, "resistivity_times_mean_free_path_along_best_axis_1e-16_ohm_m2": 16.5, "resistivity_times_mean_free_path_along_worst_axis_1e-16_ohm_m2": 31.5}, "ground_state": {"method": "r²SCAN", "program": "dft", "energy_above_hull_meV_per_atom": 121, "magnetic_order": "none"}, "notes_on_the_results": {"notes": ["The plasma frequency is 3.22 eV along c, 2.17 along a and 2.12 along b, with a root mean square of 2.55. On their own k-mesh, these sums have 0.57 states per eV and atom at the Fermi level.", "The resistivity times λ is 16.5 × 10⁻¹⁶ Ω m² along c, 31.3 along a and 31.5 along b, with a harmonic mean of 24.1."]}, "run_times": {"this_property": ["r²SCAN single point with band energies (9 atoms, 256 k-points, bands at 95 k-points): 43 s on 4 vCPUs (Intel Xeon).", "r²SCAN single point with band energies, 2 runs (9 atoms, 256 k-points): 15 s (bands at 218 k-points) and 31 s (bands at 320 k-points) on 16 vCPUs (Intel Xeon).", "BoltzTraP2, band interpolation and Boltzmann transport, 2 runs (9 atoms, 4 bands): 4 s (95 irreducible k-points) and 4 s (218 irreducible k-points) on 4 vCPUs (AMD EPYC).", "Together these used 16 vCPU-minutes."]}}